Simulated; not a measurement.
{"formula": "CaF2", "space_group": "Fm-3m", "property": "orbital make-up of the electronic states", "method": {"name": "r²SCAN, with Löwdin's projections of the states", "program": "our DFT code", "known_error": "In our tests on 61 crystals, our DFT code and VASP agreed within 0.05 eV on a centre and 1 point on a share nine times in ten, but another choice of orbitals often changes a share by 10 to 60% of itself, and typically moves a centre by 0.1 eV, or by 0.3 for an early metal's d and 0.7 for a metal's p."}, "notes": ["Our DFT code projects the states on free atoms' orbitals, made orthogonal by Löwdin's method, and our own script averages over energy, so counts and shares are approximate.", "A shell's centre is the mean energy of the middle 80% of its filled states, over all its element's atoms, and its marks are the means around their 10% and 90% points. Its count includes its share of the bonds, so a formally empty shell has one too.", "What a shell has below the lowest energy that is counted, as in the 2s bands of N, O and F, is left out, so its count can be short.", "Energies are from the valence-band top, and states are counted down to −12 eV. A shell may have gaps between its marks, so its centre is a mean and needn't be a level. Weight in a distant band can pull a mark far out, and the centre too.", "The shares of the highest filled and the lowest empty state are means over any states that are degenerate with them. Those within 0.3 eV can differ, since a flatter band nearby can outweigh that state.", "The empty d shell of Ca is projected on for the shares, and not for the counts.", "The d shell of Ca is wide enough to take in part of the neighbours' states, so its weight in the filled states can be too high.", "The remaining notes are on the crystal's structure and ground state.", "The gap of a halide in r²SCAN is typically 25 to 35% too narrow, by our tests."], "caution": "Some of these results are doubtful; see the notes after them.", "values": {"filled_shells": {"F 2p": {"electrons_per_atom": 5.8, "centre_eV": -1.16, "lower_mark_eV": -2.1, "upper_mark_eV": -0.3}}, "shares_within_0.3_eV_of_the_valence_band_top_percent": {"F 2p": 98, "Ca 3d": 1, "the rest": 1}, "shares_within_0.3_eV_of_the_conduction_band_bottom_percent": {"F 2p": 1, "the rest": 99}, "shares_of_the_highest_filled_state_percent": {"F 2p": 100}, "shares_of_the_lowest_empty_state_percent": {"the rest": 100}}, "structure": {"cell": {"a": 5.439}, "sites": [["Ca", "4a", 0, 0, 0], ["F", "8c", 0.25, 0.25, 0.25]], "relaxed_in": "r²SCAN", "starting_structure": "a calculated one from the Open Quantum Materials Database"}, "ground_state": {"method": "r²SCAN", "program": "our DFT code", "energy_above_hull_meV_per_atom": 0, "magnetic_order": "none"}, "notes_on_the_results": {"notes": ["The rest of the states lies in shells that aren't named, such as most elements' outer s, or in no orbital, as between the atoms. At the conduction-band bottom it is so large that the named shells are a poor description. Most metals' empty p shells aren't projected on, so their neighbours' counts and shares take in part of that weight.", "The remaining notes are on the crystal's structure and ground state.", "The crystal's relaxation began in space group Pa-3 with 12 atoms in the primitive cell, and ended within 0.03 Å of the higher symmetry of space group Fm-3m.", "Only estimates put some other structures of this formula higher, so one may still be lower. They rest partly on a stored DFT result in our DFT code's r²SCAN+rVV10, shifted by a fit to the scale of our DFT code's r²SCAN, and partly on a structure that a learned potential relaxed, and DFT didn't."]}, "run_times": {"this_property": ["Our DFT code, r²SCAN single point with density of states, 2 runs (3 atoms, 8×8×8 k-mesh, 18×18×18 k-mesh for the density of states): 2 to 4 s each on 4 vCPUs (AMD EPYC).", "Of these, the runs added for the analysis of the shells (methods run: r²SCAN) used 16 vCPU-seconds.", "Of these, the runs added for the analysis of the band edges (methods run: r²SCAN) used 8 vCPU-seconds.", "A calculation may also rest on runs that weren't added for it."]}}